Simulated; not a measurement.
{"formula": "Ba5Ga4Te4S7", "space_group": "Imm2", "property": "large polarons", "method": {"name": "r²SCAN+rVV10, by Fröhlich's model and Feynman's solution of it, from the band masses, the Born charges and the vibrations at Γ, with the response to a field in r²SCAN", "program": "dft", "known_error": "In our tests on six simple semiconductors and halides, the electrons' coupling lay within 20% of the value that follows from measurements in five (listed by Devreese, arXiv:cond-mat/0004497) and was half of it in CuCl (whose measured phonon we took from memory), and holes, edges of d or f bands and compounds of Pb, Bi or Po weren't tested."}, "notes": ["Spin–orbit coupling is left out. Where an edge is made of the levels of Te, other than s levels, it can change that carrier's mass severalfold, and the other values change with the mass.", "Masses are in electron masses, at the polar phonons' energy from each band edge, and α is the Fröhlich coupling. The model leaves out short-range forces, which can trap a carrier whatever its α.", "Here k is in the reciprocal vectors of the cell that is given.", "The remaining notes are on the crystal's structure and ground state.", "The gap in r²SCAN+rVV10 is typically 20 to 30% too narrow, by our tests."], "caution": "Some of these results are doubtful; see the notes after them.", "structure": {"cell": {"a": 4.27, "b": 39.078, "c": 7.059}, "sites": [["Ba", "2a", 0, 0, 0], ["Ba", "4d", 0, 0.1123, 0.1561], ["Ba", "4d", 0, 0.1909, 0.6499], ["Ga", "4d", 0, 0.3083, 0.6451], ["Ga", "4d", 0, 0.4483, 0.012], ["Te", "4d", 0, 0.0841, 0.6527], ["Te", "4d", 0, 0.2329, 0.1396], ["S", "2b", 0, 0.5, 0.1639], ["S", "4d", 0, 0.3432, 0.8953], ["S", "4d", 0, 0.3448, 0.4012], ["S", "4d", 0, 0.4485, 0.6913]], "relaxed_in": "r²SCAN+rVV10", "starting_structure": "a guess, made by putting other elements into another crystal's structure, and relaxing or resizing it with learned potentials"}, "values": {"electron_frohlich_coupling": null, "electron_polaron_binding_meV": null, "electron_polaron_mass_m_e": null, "hole_frohlich_coupling": null, "hole_polaron_binding_meV": null, "hole_polaron_mass_m_e": null, "mean_longitudinal_polar_phonon_meV": null}, "ground_state": {"method": "r²SCAN+rVV10", "program": "dft", "energy_above_hull_meV_per_atom": 0, "magnetic_order": "none"}, "notes_on_the_results": {"notes": ["A polar vibration is so soft that the coupling depends on small errors in the forces. The lowest polar one lies at 20 cm⁻¹, and its kinetic energy is 53% Ba, 25% Te, 12% S and 11% Ga. Adding (2.5 meV)² to the square of each vibration's energy changes the coupling by more than our limit of 8%.", "ε∞ is 5.94 and ε₀ is 12.1, and 1/ε∞ − 1/ε₀, as a mean over directions, is 0.0862. The longitudinal polar modes that screen most lie between 6 and 47 meV. One mean stands for them only roughly. Of all this, only ε∞ counts as a value.", "Electrons, at Γ: the conductivity mass is 0.23, and α uses ⟨√m⟩² = 0.29. Summed over the polar modes, α is 1.33, and with a mean phonon of 20 meV the length √(ħ/2mω) is 25.9 Å. The polaron is bound by 26.7 meV, and its mass is 0.31. With the band's anisotropy, the coupling is taken to add to the polaron's mass as α = 1.55 would in a round band. By direction and band, the masses run from about 0.11 to 0.61 or more, so one mass stands for them only roughly. None of these numbers for the electrons counts as a value, since they rest on that soft vibration.", "Holes, at the zone-boundary point k = (0, 1, 0): the conductivity mass is 0.80, and α uses ⟨√m⟩² = 1.8. Summed over the polar modes, α is 3.11, and with a mean phonon of 21 meV the length √(ħ/2mω) is 10.0 Å. The polaron is bound by 67.7 meV, and its mass is 1.7. By direction and band, the masses run from about 0.58 to 33 or more, so one mass stands for them only roughly. None of these numbers for the holes counts as a value, since they rest on that soft vibration, and since in some directions their band turns back short of the energy at which its mass is fitted, which can make the conductivity mass several times too light.", "With so narrow a calculated gap, ε∞ and a light band's mass can be far off, and the polarons' values with them."]}, "run_times": {"this_property": ["r²SCAN+rVV10 finite-difference Γ-point phonons with their ground state (20 atoms, 64 k-points): 14 min on 16 vCPUs (Intel Xeon).", "r²SCAN DFPT permittivity and Born charges with their ground state (20 atoms, 64 k-points, 432-point k-mesh for the density and further k-points of its own for the field's response): 4.3 min on 16 vCPUs (Intel Xeon).", "r²SCAN+rVV10 single point with band energies, 2 runs (20 atoms, 36 k-points, bands at 56 k-points): 46 to 57 s each on 16 vCPUs (Intel Xeon).", "Together these used 5.4 vCPU-hours."]}}